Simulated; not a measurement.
{"property": "how strain changes a hop's barrier", "host": "zinc-blende ZnTe", "formula": "ZnTe", "defect": "Cl on a site of Te paired with a vacancy of Te", "symbol": "Cl_Te–v_Te", "method": "Plane-wave PAW DFT, in a supercell of 256 sites with one k-point away from Γ, Gaussian smearing of 0.01 eV and no symmetry, at 0 K and without vibrations, dispersion or spin–orbit coupling. The starts are the lowest form and the highest saddle of the lowest path for long-range travel that a search with elastic bands had found in r²SCAN, without strain and with an older build. That path keeps the vacancy within 6.0 Å of the guest. r²SCAN relaxed the atoms to 0.005 eV/Å without strain, and to 0.01 at each strain of the series. The saddle, to twice those forces, came from a minimum-mode search that tested its curvature and order once but not its ends, and was mostly followed by relaxations across that mode and our own Newton steps along it. HSE06, PBEsol and DD-r²SCAN each moved the atoms again, without strain. Each method has its own lattice and elastic constants, and its cutoff's middle is 450 eV in r²SCAN, 390 eV in HSE06, 390 eV in PBEsol and 450 eV in DD-r²SCAN. DD-r²SCAN is a dielectric-dependent global hybrid on r²SCAN, whose 12.7% of exact exchange is the inverse of r²SCAN's optical permittivity. Each relaxed cell was searched for lower electronic states. A strained one starts from the unstrained structure and magnetic order, so another form may come lower under strain. Dipoles come from the stress less the perfect supercell's, averaged over the defect's own symmetry. Charged formation energies have Kumagai and Oba's correction, with r²SCAN's static permittivity and its slope in the strain. Their dipoles take the band edge's own slope, in place of the program's estimated offset. A barrier is a plain difference of energies.", "known_error": "This kind missed its check against measurements. The main methods missed five measured migration volumes, all small, by 93% of their mean size on average. Only one was in a host with a gap, germanium, where r²SCAN has the right sign but over twice the size. No saddle's anisotropy was checked. A migration volume can depend on the supercell's size, mostly in oxides and Ge. In r²SCAN a larger supercell changed 13 of 77 migration volumes by over 10% and 0.5 Å³, with a median of 19% among those. Ten of them were among the 32 in oxides, and two among the five in Ge.", "definitions": "Strain and stress are positive in tension. The conventional cell's a lies along x and its b in the plane of x and y, and tensors are listed as xx, yy, zz, yz, xz and xy. The elastic dipole is minus the formation energy's slope in the strain, with the atoms' chemical potentials fixed. The relaxation volume is that energy's slope in the pressure, where 1 Å³ is 6.24 meV/GPa. It's the crystal's change of volume at a fixed number of sites. An atom's listed neighbours are only its nearest, and may leave out bonds that are over about a tenth longer. So these volumes and the series leave out the new site that a vacancy's atom may take elsewhere, which its formation volume and enthalpy would include. A charged defect's values depend on where its electrons go, and have the Fermi level tied to the valence band's top unless they name the conduction band. Where a strain splits either edge, dipoles and slopes take its mean. The barrier is the saddle's energy over the lowest form's, which needn't lie beside it, and leaves out the defect's formation. The migration dipole is the saddle's less the mean over the lowest form's orientations, and a positive migration volume means that pressure raises the barrier. Under biaxial strain the crystal is a film on the named plane with a free face, and under uniaxial stress a bar along the named direction with free sides, both by linear elasticity. Planes or directions that are alike in r²SCAN are listed apart where another method tells them apart. They may be alike only by chance. Otherwise that method's state has less symmetry, or a slight distortion was averaged away in r²SCAN, and then which of them is singled out is arbitrary. Slopes are for the printed orientation under each equivalent plane or direction. The series takes at each sign the one that lowers the energy most, as if the defect could turn, and does so for the form and the saddle separately, so it gives the easiest copy of this hop, which needn't be enough for long-range travel. The barrier's slopes hold only while a strain splits the lowest form's orientations by less than kT.", "notes": ["Another saddle on the path lay within 0.15 eV of this one, and could become the highest under strain.", "This charge needn't be the stable one at a given Fermi level.", "The series changes the barrier by more than the margin at which the search met another form. No such rival was strained, so at the larger strains this needn't be the barrier to travel.", "PBEsol has no value for the saddle, since an atom moved 0.89 Å from r²SCAN's structure.", "The series has no value for the saddle at a volume change of -1.5%, a biaxial strain of -2% and a biaxial strain of -1%, since the search left this saddle."], "host_crystal": {"space_group": "F-43m", "a_b_c_Å": {"r²SCAN": [6.114, 6.114, 6.114], "HSE06": [6.146, 6.146, 6.146], "PBEsol": [6.066, 6.066, 6.066], "DD-r²SCAN": [6.111, 6.111, 6.111]}, "volume_per_atom_Å3": {"r²SCAN": 28.57, "HSE06": 29.02, "PBEsol": 27.9, "DD-r²SCAN": 28.53}, "bulk_modulus_GPa": {"r²SCAN": 50, "HSE06": 48, "PBEsol": 50, "DD-r²SCAN": 51}, "elastic_constants_in_r²SCAN_GPa": {"C11": 72, "C12": 39, "C44": 34}, "band_gap_eV": {"r²SCAN": 1.8, "HSE06": 2.16, "PBEsol": 1.24, "DD-r²SCAN": 2.5}, "gap_under_pressure_meV_per_GPa": {"r²SCAN": 101.0, "HSE06": 109.3, "PBEsol": 94.1, "DD-r²SCAN": 105.4}}, "lowest_form": {"charge": 1, "net_spin_μB": 0, "structure_in_r²SCAN": {"point_group_within_0.04_Å": "m", "in_words": "One Cl has 3 Zn at 2.53 to 2.60 Å, and lies 0.36 Å from a site of Te, which in the perfect crystal has 4 neighbours at a mean 2.65 Å. One Zn lies between the sites, with 1 Zn at 2.44 Å and 2 Te at 2.81 Å. A site of Te, which in the perfect crystal has 4 neighbours at a mean 2.65 Å, is empty, with 1 Zn at 2.30 Å and 2 Zn at 3.17 Å from its middle. A site of Zn, which in the perfect crystal has 4 neighbours at a mean 2.65 Å, is empty, with 2 Te at 2.48 Å and 1 Cl at 3.00 Å from its middle. The host's other largest moves are Zn by 0.52 Å, Zn by 0.52 Å and Zn by 0.41 Å.", "nearest_atoms_Å": ["Zn 0.84 0.84 0.88", "Cl -1.94 -1.94 -0.94", "Zn 2.56 2.56 0.74", "Te 1.28 -1.60 2.21", "Te -1.60 1.28 2.21", "Zn -0.28 -3.33 -2.25", "Zn -3.33 -0.28 -2.25", "Zn -3.32 -3.32 0.77", "Zn 3.17 -0.52 -2.53", "Zn -0.52 3.17 -2.53"]}, "Bader_charges_and_volumes_in_r²SCAN": "Cl -0.67 e and 33.4 Å³; Zn +0.26 e and 28.8 Å³; the perfect host's Te -0.61 e and 40.1 Å³; the perfect host's Zn +0.61 e and 17.0 Å³", "elastic_dipole_eV": {"r²SCAN": [-2.3, -2.3, -2.0, 2.3, 2.3, -0.4], "HSE06": [-1.5, -1.5, -0.8, 2.3, 2.3, -0.5], "PBEsol": [-2.5, -2.5, -2.2, 2.2, 2.2, -0.1], "DD-r²SCAN": [-2.3, -2.3, -1.9, 2.4, 2.4, -0.5]}, "relaxation_volume_Å3": {"r²SCAN": -7.2, "HSE06": -4.2, "PBEsol": -7.7, "DD-r²SCAN": -6.8}, "relaxation_volume_with_the_Fermi_level_at_the_conduction_band_Å3": {"r²SCAN": 9.0, "HSE06": 13.3, "PBEsol": 7.4, "DD-r²SCAN": 10.1}}, "saddle": {"charge": 1, "net_spin_μB": 0, "structure_in_r²SCAN": {"point_group_within_0.04_Å": "1", "in_words": "One Cl has 2 Zn at 2.46 to 2.49 Å and 1 Zn at 2.77 Å, and lies 0.32 Å from a site of Te, which in the perfect crystal has 4 neighbours at a mean 2.65 Å. One Te lies between the sites, with 3 Zn at 2.59 to 2.62 Å. One Zn lies between the sites, with 1 Zn at 2.32 Å and 2 Te at 2.57 to 2.62 Å. A site of Te, which in the perfect crystal has 4 neighbours at a mean 2.65 Å, is empty, with 2 Zn at 2.53 to 2.54 Å from its middle. A site of Te, which in the perfect crystal has 4 neighbours at a mean 2.65 Å, is empty, with 3 Zn at 3.27 to 3.30 Å from its middle. A site of Zn, which in the perfect crystal has 4 neighbours at a mean 2.65 Å, is empty, with 1 Te at 2.38 Å, 1 Te at 2.77 Å and 1 Te at 2.92 Å from its middle. In all, the count of empty sites is 4, and that of guests and atoms off their own sites 4. The host's other largest moves are Zn by 0.66 Å, Zn by 0.64 Å, Zn by 0.63 Å and Te by 0.41 Å.", "nearest_atoms_Å": ["Zn -0.88 0.11 0.14", "Cl -1.75 -2.46 -0.41", "Te 1.70 0.01 0.44", "Zn -1.27 1.72 -1.49", "Te 1.17 3.81 -3.34", "Zn -3.30 -3.69 1.07", "Zn -0.24 -3.67 -1.98", "Zn 2.78 2.30 1.10", "Zn 2.81 -0.59 -1.82", "Te -1.86 0.98 -3.88", "Te -1.86 4.03 -0.40", "Zn -0.59 -4.00 4.52", "Zn 3.27 -3.95 0.70", "Zn 3.25 -0.21 4.47"]}, "Bader_charges_and_volumes_in_r²SCAN": "Cl -0.68 e and 31.7 Å³; Te -0.64 e and 46.5 Å³; Zn +0.36 e and 19.9 Å³", "elastic_dipole_eV": {"r²SCAN": [9.2, 4.8, 6.0, -0.9, 2.9, -4.2], "HSE06": [8.9, 5.5, 6.2, -0.9, 2.7, -4.2], "DD-r²SCAN": [9.2, 4.9, 6.1, -0.9, 2.9, -4.3]}, "relaxation_volume_Å3": {"r²SCAN": 21.5, "HSE06": 23.1, "DD-r²SCAN": 21.2}, "relaxation_volume_with_the_Fermi_level_at_the_conduction_band_Å3": {"r²SCAN": 37.7, "HSE06": 40.6, "DD-r²SCAN": 38.1}}, "hop": {"largest_moves_between_its_ends": "Te by (-0.7, 1.2, -1.2) Å, Zn by (-1.1, -1.2, -0.2) Å and Cl by (0.6, -0.7, 0.6) Å", "barrier_eV": {"r²SCAN": 1.93, "HSE06": 1.86, "DD-r²SCAN": 1.99}, "migration_dipole_eV": {"r²SCAN": [11.5, 7.0, 8.3, -0.9, 2.9, -4.2], "HSE06": [10.1, 6.7, 7.5, -0.9, 2.7, -4.2], "DD-r²SCAN": [11.4, 7.1, 8.2, -0.9, 2.9, -4.3]}, "migration_volume_Å3": {"r²SCAN": 28.7, "HSE06": 27.3, "DD-r²SCAN": 28.1}, "slopes_of_the_barrier": {"meV_per_%_of_biaxial_strain": {"(0 0 1)": {"r²SCAN": -95, "HSE06": -88, "DD-r²SCAN": -95}, "(0 1 0)": {"r²SCAN": -121, "HSE06": -104, "DD-r²SCAN": -120}, "(1 0 0)": {"r²SCAN": -28, "HSE06": -34, "DD-r²SCAN": -29}}, "meV_per_%_of_strain_under_uniaxial_stress": {"[1 1 0]": {"r²SCAN": -5, "HSE06": -1, "DD-r²SCAN": -4}, "[1 -1 0], [1 0 1]": {"r²SCAN": -89, "HSE06": -82, "DD-r²SCAN": -89}, "[1 0 -1]": {"r²SCAN": -31, "HSE06": -24, "DD-r²SCAN": -30}, "[0 1 1]": {"r²SCAN": -5, "HSE06": -8, "DD-r²SCAN": -5}, "[0 1 -1]": {"r²SCAN": -23, "HSE06": -25, "DD-r²SCAN": -24}}}, "classical_rates_with_an_assumed_prefactor_of_1e13_per_s": {"at_400_°C": {"log10_of_hops_per_s": {"r²SCAN": -1.4, "HSE06": -1.0, "DD-r²SCAN": -1.9}, "factor_at_1_GPa_of_pressure": {"r²SCAN": 0.046, "HSE06": 0.053, "DD-r²SCAN": 0.049}, "range_of_the_methods_in_decades": 0.9}}}, "agreement_of_the_methods": "Each of the defect's volumes and slopes has 3 to 4 methods. Of the 11 that aren't close to zero, they agree on every sign, and their range is a median 8% of the largest size.", "series_in_r²SCAN": {"hydrostatic_pressure": {"volume_change_%": [-1.5, 0.0, 1.5], "pressure_GPa": [0.77, 0.0, -0.72], "lowest_form": {"mean_distance_from_Cl_to_its_3_nearest_Zn_Å": [2.532, 2.551, 2.571], "mean_distance_from_an_empty_site_of_Te_to_its_neighbours_less_any_that_has_left_its_site_Å": [2.816, 2.876, 2.933]}, "saddle": {"mean_distance_from_Cl_to_its_2_nearest_Zn_Å": [null, 2.479, 2.484], "mean_distance_from_an_empty_site_of_Te_to_its_neighbours_less_any_that_has_left_its_site_Å": [null, 2.91, 2.947]}, "barrier_eV": [null, 1.929, 1.794]}, "biaxial_strain_on_(0 0 1)_unless_another_is_named": {"strain_%": [-2.0, -1.0, 0.0, 1.0, 2.0], "stress_GPa": [-1.47, -0.71, 0.0, 0.66, 1.27], "volume_change_per_unit_strain": 0.91, "lowest_form": {"plane": ["(0 0 1)", "(0 0 1)", null, "(0 1 0)", "(0 1 0)"], "mean_distance_from_Cl_to_its_3_nearest_Zn_Å": [2.538, 2.543, 2.551, 2.567, 2.648], "mean_distance_from_an_empty_site_of_Te_to_its_neighbours_less_any_that_has_left_its_site_Å": [2.823, 2.85, 2.876, 2.912, 2.949]}, "saddle": {"plane": [null, null, null, "(0 1 0)", "(0 1 0)"], "mean_distance_from_Cl_to_its_2_nearest_Zn_Å": [null, null, 2.479, 2.503, 2.529], "mean_distance_from_an_empty_site_of_Te_to_its_neighbours_less_any_that_has_left_its_site_Å": [null, null, 2.91, 2.929, 2.946]}, "barrier_eV": [null, null, 1.929, 1.812, 1.702]}, "uniaxial_stress_along_[1 1 0]_unless_another_is_named": {"strain_%": [-1.0, 0.0, 1.0], "stress_GPa": [-0.69, 0.0, 0.66], "volume_change_per_unit_strain": 0.45, "lowest_form": {"direction": ["[1 0 -1]", null, "[0 1 1]"], "mean_distance_from_Cl_to_its_3_nearest_Zn_Å": [2.541, 2.551, 2.553], "mean_distance_from_an_empty_site_of_Te_to_its_neighbours_less_any_that_has_left_its_site_Å": [2.863, 2.876, 2.901]}, "saddle": {"direction": ["[1 1 0]", null, "[1 -1 0]"], "mean_distance_from_Cl_to_its_2_nearest_Zn_Å": [2.479, 2.479, 2.473], "mean_distance_from_an_empty_site_of_Te_to_its_neighbours_less_any_that_has_left_its_site_Å": [2.897, 2.91, 2.917]}, "barrier_eV": [1.953, 1.929, 1.865]}}, "run_times": ["r²SCAN relaxation and search for lower states of the perfect supercell, in the DFT code (256 atoms): 494 s on 32 vCPUs (AMD EPYC).", "r²SCAN relaxation and search for lower states, in the DFT code (255 atoms): 649 s on 32 vCPUs (Intel Xeon 6975P-C).", "r²SCAN relaxations and searches for lower states under strain of the perfect supercell, in the DFT code, 8 runs (256 atoms): 1,006 to 2,238 s each on 32 vCPUs (AMD EPYC 9755, Intel Xeon 6975P-C).", "r²SCAN relaxations and searches for lower states under strain, in the DFT code (255 atoms): 5,965 s on 32 vCPUs (AMD EPYC 9755).", "r²SCAN saddle search and search for lower states, in the DFT code (255 atoms): 2,856 s on 32 vCPUs (Intel Xeon 6975P-C).", "r²SCAN saddle searches and searches for lower states under strain, in the DFT code (255 atoms): 15,886 s on 32 vCPUs (Intel Xeon 6975P-C).", "HSE06 relaxation and search for lower states of the perfect supercell, in the DFT code (256 atoms): 110 s on one H100.", "HSE06 relaxation and search for lower states, in the DFT code (255 atoms): 120 s on one H100.", "HSE06 saddle search and search for lower states, in the DFT code (255 atoms): 200 s on one H100.", "PBEsol relaxation and search for lower states of the perfect supercell, in the DFT code (256 atoms): 418 s on 32 vCPUs (AMD EPYC 9755).", "PBEsol relaxation and search for lower states, in the DFT code (255 atoms): 495 s on 32 vCPUs (AMD EPYC 9755).", "PBEsol saddle search and search for lower states, in the DFT code (255 atoms): 2,590 s on 32 vCPUs (AMD EPYC 9755).", "DD-r²SCAN relaxation and search for lower states of the perfect supercell, in the DFT code (256 atoms): 155 s on one H100.", "DD-r²SCAN relaxation and search for lower states, in the DFT code (255 atoms): 164 s on one H100.", "DD-r²SCAN saddle search and search for lower states, in the DFT code (255 atoms): 200 s on one H100."]}